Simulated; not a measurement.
{"material": "amorphous Ge₃₀Sn₆As₅Te₅₉", "family": "selector and phase-change alloys", "design": {"base": "Te", "second": "Sn", "second_percent": 6, "third": "As", "third_percent": 5, "fourth": "Ge", "fourth_percent": 30}, "nominal_atomic_percent": {"As": 5.0, "Ge": 30.0, "Sn": 6.0, "Te": 59.0}, "method": "A learned potential (a NEP) cooled 6 melts of about 100 atoms (starting temperature 1200 K) at 0.7 to 6.3 K/ps, under 0.3 GPa, and another, PET-MAD, annealed them. r²SCAN+rVV10 then relaxed each glass's atoms and volume at 0 K. The melts were cooled under a load, which was chosen to bring six trial glasses near their measured densities. So fast a quench leaves more disorder than a real glass has, and the composition may really crystallise or unmix. The cells were relaxed in r²SCAN+rVV10 at one k-point, without spin, first by VASP and then more tightly by our DFT code, which moved a cell's atoms by up to 0.94 Å. The density, the neighbours, the spectrum and HSE06's levels are our DFT code's, of the cells as it left them. The moduli, the formation energy and any dielectric constant are VASP's, of the cells as VASP had left them. A cell counts as relaxed if no force is over 0.15 eV/Å. A learned potential proposes how the ions follow a strain or a field, and directions in which it slides are pinned. That can leave one cell's modulus a fifth too high. The moduli are Voigt's averages, an upper bound. Neighbours are counted within 0.4 Å of the sum of their covalent radii but not across four-membered rings, and their means are over the atoms. The mean bond length averages each kind of bond's median. The formation energy is from the elements' crystals and molecules, whose runs had their own cutoff and k-meshes, with no correction. The electrons' responses are plain r²SCAN's. The spectrum is our DFT code's, of independent electrons on a 2×2×2 mesh, with the empty bands raised by HSE06's shift. Tauc's line is fitted where α is 100,000 to 400,000 per cm. The index is at 1550 nm, from that spectrum alone. The index leaves out the defects' absorption, below the Tauc gap or under 0.25 eV in r²SCAN. A nearly gapless cell's index can be a fifth from the others'. The gap between a cell's HSE06 levels is left out where its gap at Γ in r²SCAN+rVV10 is under 0.25 eV, as such a cell may have a lower state with spin. In plain r²SCAN the mean gap of the cells whose HSE06 gaps are given is 0.41 eV at Γ, but 0.18 eV on the spectrum's mesh, so a gap at Γ can overstate a cell's band gap.", "check_against_measurements": {"summary": "Against measurements on chalcogenide films and glasses, this method's mean error, and its root-mean-square error in a change, were: density 3% low and 4% (32 cases, and 1 with no value); Young's modulus 14% low and 20% (32 cases); index 7% high and 11% (18 cases); dielectric constant κ 4% high and 24% (8 cases, and 2 with no value); Tauc gap 22% low and 29% (27 cases). Over amorphous materials of all sorts, they were 1% high and 2% for 50 bond lengths, and 1% high and 13% for 53 coordination numbers. Between like materials the Tauc gap did no better than predicting no change. There were too few cases to judge dielectric constant κ. No formation energy or thermal conductivity was compared. The check didn't have our DFT code's relaxation, spectra and levels, so the errors with those are untested.", "properties": {"density": {"bar": "met", "least_change_taken_as_resolved": "10%"}, "Young's modulus": {"bar": "missed, with an error in a change of 20%, against a bar of 13% and 44% for predicting no change", "least_change_taken_as_resolved": "22%"}, "refractive index": {"bar": "missed, with an error in a change of 11%, against a bar of 3.5% and 22% for predicting no change", "least_change_taken_as_resolved": "13%"}, "mean bond length": {"bar": "missed, with an error in a change of 2.7% among films, against a bar of 2% and 22% for predicting no change", "least_change_taken_as_resolved": "4%"}, "mean coordination number": {"bar": "missed, with an error in a change of 13% (15% among films), against a bar of 10% and 69% for predicting no change", "least_change_taken_as_resolved": "17%"}}, "failed": {"Tauc gap, between like materials": "an error in a change of 29%, against a bar of 9% and 24% for predicting no change"}}, "caution": "Some of these results are doubtful; see the notes after them.", "density_g_per_cm3": {"mean": 5.507, "standard_error": 0.031, "cells": 5}, "youngs_modulus_gpa": null, "refractive_index": {"mean": 4.526, "standard_error": 0.122, "cells": 5}, "tauc_gap_ev": {"mean": 0.424, "standard_error": 0.063, "cells": 5}, "mean_coordination": {"mean": 2.795, "standard_error": 0.023, "cells": 5}, "mean_bond_length_angstrom": {"mean": 2.712, "standard_error": 0.011, "cells": 5}, "formation_energy_ev_per_atom": {"mean": 0.028, "standard_error": 0.003, "cells": 5}, "reuss_lower_bound_on_youngs_modulus_gpa": null, "neighbours": {"As": {"As": {"number": 0.083, "median_distance_angstrom": 2.436}, "Ge": {"number": 0.792, "median_distance_angstrom": 2.489}, "Sn": {"number": 0.042, "median_distance_angstrom": 2.837}, "Te": {"number": 2.125, "median_distance_angstrom": 2.645}}, "Ge": {"As": {"number": 0.127, "median_distance_angstrom": 2.489}, "Ge": {"number": 0.28, "median_distance_angstrom": 2.544}, "Te": {"number": 3.167, "median_distance_angstrom": 2.666}}, "Sn": {"As": {"number": 0.033, "median_distance_angstrom": 2.837}, "Ge": {"number": 0.067, "median_distance_angstrom": 2.783}, "Te": {"number": 3.0, "median_distance_angstrom": 3.021}}, "Te": {"As": {"number": 0.173, "median_distance_angstrom": 2.645}, "Ge": {"number": 1.616, "median_distance_angstrom": 2.666}, "Sn": {"number": 0.306, "median_distance_angstrom": 3.021}, "Te": {"number": 0.245, "median_distance_angstrom": 2.862}}}, "spectrum": {"note": "Near and below the gap it includes the defect states that so fast a quench leaves. There one cell's transition can dominate, and so coarse a mesh can exaggerate it. Points that those lowest transitions dominate are left out.", "photon_energy_ev": [0.9, 1.4, 1.9, 2.4, 2.9, 3.4], "epsilon_2": [8.011, 11.031, 13.564, 15.258, 15.51, 14.853]}, "each_cells_hse06_gap_between_levels_at_gamma_ev": [0.383, 0.548, 0.51, null, 0.951], "hse06_shift_of_the_spectrum_ev": 0.263, "each_cells_refractive_index": [4.298, 4.78, 4.878, 4.418, 4.306], "notes_on_the_results": {"why_null": "Values of youngs_modulus_gpa and reuss_lower_bound_on_youngs_modulus_gpa that aren't known to be sound are left out.", "remarks": ["1 of the 6 melts showed Bragg peaks at first, and ended amorphous only when cooled again, faster.", "1 of the 6 melts ended with crystallites or stacked layers, and is left out.", "Cell 1 gave no response to a field. As VASP had left it, its gap in r²SCAN is under 0.25 eV, which is too narrow for a finite field.", "Cell 2 gave no response to a field. As VASP had left it, its gap in r²SCAN is under 0.25 eV on the spectrum's finer mesh, which is too narrow for a finite field, and its response is left out.", "Cell 3 gave no response to a field. As VASP had left it, its gap in r²SCAN is under 0.25 eV, which is too narrow for a finite field.", "HSE06's highest filled and lowest empty levels at Γ may be a defect's.", "HSE06's shift is how much further apart it puts the six levels on each side of the gap, on average, than r²SCAN does.", "Tauc's line is fitted to the cells' mean r²SCAN spectrum of independent electrons, raised by HSE06's shift, where α is 100,000 to 400,000 cm⁻¹.", "The cells that have a spectrum have a mean density of 5.507 g/cm³.", "These cells' mean spectrum absorbs at the index's wavelength (α is about 70,000 cm⁻¹), so that figure is the real part."]}, "run_times": ["melt and quench on a learned NEP in LAMMPS, and an anneal on PET-MAD-S 1.6, 6 runs (98 to 102 atoms): 626 to 1,014 s each on 4 vCPUs (Intel Xeon).", "r²SCAN+rVV10 relaxation in our DFT code, 5 runs (98 to 102 atoms): 110 to 338 s each on 8 vCPUs (AMD EPYC, Intel Xeon).", "r²SCAN optical spectrum and HSE06 levels in our DFT code, 5 runs (98 to 102 atoms): 164 to 427 s each on 16 vCPUs (AMD EPYC, Intel Xeon)."]}